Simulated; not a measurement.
{"material": "amorphous SiO₂/largely crystalline HfO₂ with an oxide layer of 50% P and 50% V, at 10.9×10¹⁴ cations/cm²", "family": "thinner and thicker dipole layers between amorphous silica and largely crystalline hafnia", "design": {"dopant": "P", "codopant": "V", "share": 50, "cations": 12}, "added_cations_1e14_per_cm2": {"P": 5.44, "V": 5.44}, "method": "Learned potentials made this structure. NEP89 quenched the two films, and PET-MAD relaxed them, and then, with every mass set to 25 u, melted the middle of the stack at 5000 K, held it at 3200 K for 4.5 ps, cooled it to 1400 K in 9 ps and then to 100 K, and relaxed it. r²SCAN at 500 eV (PAW, Γ point, dipole correction) then relaxed it for up to 12 steps, towards 0.12 eV/Å. Atoms tagged 0 stayed where the potentials put them, and those tagged 2 moved as one body. The undoped stacks' and crystalline oxides' values were calculated beforehand in the DFT code, with the same PAW files. A threshold shift is the vacuum step of a blank, which is the same stack with a layer of HfO₂, less this stack's. In trials with P alone, at eight cations a cell, no chain of bonds joined the silica to the hafnia in 3 of 16 cells. The shift of such a cell is that of two separate faces with the oxide between them, and not of a bonded gate stack. The blank's layer has as many cations as this one. What HSE06 adds to the blank is taken from a blank with eight. No cell was tested for whether bonds still join the silica to the hafnia.", "check_against_measurements": "At this dose the method failed its check. With La, Al and Y, mean shifts from the blank were 0.37 V off, where predicting no shift gives 0.29, though the three came out in the measured order. From the stack with no layer, which wasn't the check's zero, they were 0.20 V off. The measured values were interpolated or scaled from other doses, and the other elements and quantities are unchecked at this one. No measured shift was compared for P. No measured shift was compared for V.", "limits": "There is no silicon channel, gate metal or fixed charge, and the layer was put at the interface by hand. The potentials have no explicit long-range electrostatics. PET-MAD's energies favour large dipoles more than r²SCAN's do, so it probably exaggerates differences between layers. The slab's free faces can set its gap. The melt's height is fixed by an assumed volume for each oxide, which the added thickness mostly repeats.", "note": "This is one small glass. Its step scatters from glass to glass by 0.6 to 1.2 V, depending on the layer, so only the mean of many is a prediction. A state's shares are as the DFT code divides it among the atoms, and another division would give other shares.", "zero_of_the_shifts": "The blank only adds HfO₂ to HfO₂, which should shift nothing, yet its vacuum step lies 0.41 ± 0.05 V from that of the stack with no layer, for an unknown cause. So the zero of these shifts is unsure by about that much, and those from the blank were mostly more negative than the measured ones.", "left_out_of_the_mean_because": "the gap was under 0.2 eV", "r2SCAN": {"vacuum_step_hafnia_less_silica_eV": 1.343, "slab_gap_eV": 0.064, "highest_filled_state_shares": {"Si": 0.0, "O": 0.96, "Hf": 0.04, "V": 0.0, "P": 0.0}, "lowest_empty_state_shares": {"Si": 0.02, "O": 0.24, "Hf": 0.0, "V": 0.74, "P": 0.01}, "threshold_shift_V": -2.858, "largest_force_left_eV_per_angstrom": 0.07, "dopants": {"P": {"effective_coordination_number": 3.94, "oxygen_bond_angstrom": 1.533, "share_of_its_oxygens_on_Si": 0.3, "share_of_its_oxygens_on_Hf": 0.57}, "V": {"effective_coordination_number": 3.69, "oxygen_bond_angstrom": 1.707, "share_of_its_oxygens_on_Si": 0.35, "share_of_its_oxygens_on_Hf": 0.48}}, "Si_O_Si_bridges": 40, "oxygens_on_one_Si": 16, "O_O_bonds": 0}, "structure_from_the_learned_potentials": {"cell_angstrom": [10.5, 10.5, 32.0], "elements": "Si Si O O O Si O Si Si O O Si O O Si O O O O O O Si O O Si Si Si Si O O O Si O O O O Si O Si O O O O O Si O O O Si O O Si O Si O O Si O O O Si O Si O O O O O Si O Si O Hf O Hf O O O O O O O O O Hf Hf Hf Hf O O O O O O O Hf Hf Hf O O O O O Hf Hf O O O O Hf O Hf O O O Hf O Hf Hf O Hf O O Hf O O O O Hf Hf Hf O Hf O O O O O Hf O Hf O O O O V O O O O O O O O O O O O P V O O O O O P O O O O O O P V O O V O O V O O P P V P", "tags": "110100111011100001001011010000100110001000000011011111000101111100111011111111111121212121222112112221222221222212122122121212212121112121111222111111111111111111111111111111111111111111", "positions_angstrom": [[7.478, 6.874, 11.578], [5.652, 7.48, 9.471], [6.332, 1.3, 5.184], [3.642, 3.857, 11.25], [5.314, 8.679, 8.391], [4.929, 1.329, 6.037], [4.311, 1.553, 11.803], [7.573, 3.861, 10.49], [1.584, 8.749, 14.633], [9.841, 3.925, 6.911], [6.111, 3.16, 10.663], [9.059, 1.4, 11.756], [1.083, 3.517, 11.433], [1.359, 10.039, 5.43], [8.41, 9.022, 7.378], [3.289, 8.158, 5.61], [5.456, 6.79, 6.407], [7.743, 5.398, 11.006], [3.045, 9.826, 7.623], [9.927, 9.384, 6.949], [4.421, 6.564, 9.962], [8.284, 3.799, 7.372], [2.365, 1.565, 10.029], [9.235, 8.096, 19.662], [10.483, 0.13, 6.075], [8.43, 5.839, 17.437], [7.74, 1.018, 5.958], [6.879, 6.454, 7.101], [4.402, 2.863, 6.117], [0.426, 1.409, 6.946], [10.487, 1.314, 11.031], [3.821, 6.833, 6.39], [3.861, 0.31, 5.347], [5.226, 2.784, 13.471], [9.283, 1.381, 16.09], [8.003, 7.577, 6.773], [0.567, 2.962, 7.337], [3.082, 6.84, 7.868], [0.99, 2.342, 10.342], [7.867, 2.301, 6.944], [8.279, 9.181, 8.97], [9.19, 0.723, 5.204], [6.716, 6.516, 8.721], [3.444, 5.372, 5.763], [4.472, 10.071, 8.396], [1.948, 3.514, 6.762], [9.257, 1.146, 13.339], [4.402, 10.374, 9.942], [2.856, 9.693, 5.993], [10.047, 3.548, 14.864], [8.463, 2.853, 11.421], [3.366, 5.778, 9.04], [6.335, 7.817, 10.896], [8.485, 0.922, 14.726], [8.104, 3.951, 8.964], [0.556, 2.949, 8.955], [3.469, 4.04, 6.713], [7.951, 9.929, 14.911], [7.447, 10.14, 6.74], [5.522, 4.871, 12.312], [4.957, 3.136, 11.829], [2.458, 9.906, 11.427], [2.26, 4.599, 11.395], [9.939, 5.73, 12.724], [3.98, 4.497, 8.218], [5.157, 0.792, 7.571], [2.112, 5.466, 10.019], [8.262, 0.096, 11.156], [3.398, 0.679, 10.867], [7.414, 4.981, 6.676], [8.888, 9.252, 10.502], [8.732, 7.892, 11.389], [5.709, 9.337, 21.512], [9.697, 8.037, 23.073], [7.647, 1.952, 22.677], [5.906, 2.907, 23.212], [0.908, 10.423, 21.831], [6.157, 0.712, 22.072], [4.948, 5.238, 21.927], [6.031, 3.868, 18.557], [2.701, 5.86, 16.613], [9.435, 2.931, 23.205], [2.384, 9.646, 26.808], [5.646, 8.134, 23.164], [2.382, 2.961, 25.282], [3.598, 4.669, 20.645], [5.882, 8.21, 25.288], [9.433, 9.322, 21.564], [4.132, 6.807, 24.802], [9.088, 0.478, 22.642], [9.384, 9.642, 26.813], [7.632, 9.329, 24.995], [2.382, 1.585, 26.755], [4.077, 7.979, 21.107], [4.089, 8.541, 17.541], [4.134, 0.296, 26.38], [2.46, 9.247, 21.278], [5.24, 2.199, 17.77], [2.383, 6.836, 26.758], [0.633, 9.329, 24.992], [0.636, 6.808, 24.801], [4.827, 6.101, 14.36], [0.632, 4.079, 24.99], [5.883, 2.962, 25.282], [7.634, 0.295, 26.381], [2.38, 4.394, 26.809], [7.631, 6.809, 24.802], [2.387, 5.595, 22.047], [4.132, 1.558, 24.798], [7.633, 5.545, 26.381], [0.635, 1.557, 24.797], [9.383, 2.961, 25.282], [4.011, 2.763, 20.787], [5.884, 4.39, 26.811], [0.861, 7.983, 20.964], [4.132, 5.545, 26.383], [7.634, 1.557, 24.798], [4.175, 7.204, 16.02], [0.634, 5.545, 26.38], [9.383, 6.832, 26.755], [0.483, 1.693, 22.666], [4.133, 4.08, 24.994], [2.326, 7.998, 23.122], [9.383, 8.211, 25.286], [0.942, 9.612, 13.282], [4.136, 9.332, 24.991], [9.383, 1.581, 26.751], [2.341, 2.49, 23.072], [2.384, 8.212, 25.285], [4.287, 1.838, 22.535], [0.634, 0.296, 26.378], [1.019, 7.867, 18.299], [4.162, 6.8, 22.732], [4.098, 0.545, 17.713], [5.882, 9.639, 26.816], [6.92, 1.291, 17.688], [9.384, 4.392, 26.809], [3.789, 10.46, 22.098], [8.638, 0.321, 17.922], [5.3, 9.749, 19.47], [0.72, 6.709, 22.6], [5.884, 1.58, 26.75], [7.634, 4.08, 24.992], [5.88, 6.831, 26.757], [8.46, 4.343, 16.769], [10.375, 6.927, 19.617], [1.355, 7.658, 11.845], [7.026, 6.646, 13.17], [0.355, 0.125, 18.328], [0.576, 7.427, 14.553], [3.07, 8.195, 14.59], [7.169, 9.235, 17.552], [7.56, 8.918, 21.301], [0.072, 9.395, 10.737], [7.27, 2.039, 14.621], [8.192, 6.926, 16.26], [8.919, 0.49, 19.962], [4.757, 5.831, 19.342], [9.25, 2.064, 20.018], [0.586, 9.264, 17.442], [9.483, 9.142, 16.884], [5.323, 2.932, 15.897], [2.152, 5.376, 12.827], [0.789, 3.677, 17.118], [1.987, 5.21, 19.242], [6.134, 3.039, 14.648], [7.229, 5.998, 18.567], [3.431, 3.47, 17.893], [8.082, 2.687, 20.774], [9.271, 2.355, 18.512], [2.792, 9.715, 19.328], [0.077, 2.335, 20.71], [5.804, 5.371, 18.358], [7.477, 8.568, 16.086], [9.814, 5.924, 18.236], [1.418, 9.689, 15.903], [9.789, 3.236, 16.389], [10.177, 5.889, 20.989], [5.96, 8.2, 15.523], [0.782, 6.434, 13.117], [6.761, 4.48, 14.455], [5.411, 5.777, 16.943], [1.172, 9.174, 11.804], [5.957, 5.576, 13.56], [2.226, 4.607, 17.69], [4.104, 9.73, 18.528]]}, "structure_after_r2SCAN": {"cell_angstrom": [10.5, 10.5, 32.0], "elements": "Si Si O O O Si O Si Si O O Si O O Si O O O O O O Si O O Si Si Si Si O O O Si O O O O Si O Si O O O O O Si O O O Si O O Si O Si O O Si O O O Si O Si O O O O O Si O Si O Hf O Hf O O O O O O O O O Hf Hf Hf Hf O O O O O O O Hf Hf Hf O O O O O Hf Hf O O O O Hf O Hf O O O Hf O Hf Hf O Hf O O Hf O O O O Hf Hf Hf O Hf O O O O O Hf O Hf O O O O V O O O O O O O O O O O O P V O O O O O P O O O O O O P V O O V O O V O O P P V P", "tags": "110100111011100001001011010000100110001000000011011111000101111100111011111111111121212121222112112221222221222212122122121212212121112121111222111111111111111111111111111111111111111111", "positions_angstrom": [[7.501, 7.006, 11.606], [5.667, 7.492, 9.474], [6.332, 1.3, 5.184], [3.599, 3.974, 11.265], [5.314, 8.679, 8.391], [4.929, 1.329, 6.037], [4.395, 1.69, 11.768], [7.604, 3.998, 10.506], [1.438, 9.113, 14.66], [9.841, 3.925, 6.911], [6.107, 3.42, 10.726], [9.088, 1.536, 11.819], [1.048, 3.672, 11.421], [1.359, 10.039, 5.43], [8.41, 9.022, 7.378], [3.289, 8.158, 5.61], [5.456, 6.79, 6.407], [7.79, 5.524, 11.037], [3.045, 9.826, 7.623], [9.927, 9.384, 6.949], [4.447, 6.566, 9.954], [8.284, 3.799, 7.372], [2.398, 1.698, 10.069], [8.965, 8.854, 19.837], [10.483, 0.13, 6.075], [8.35, 6.475, 17.626], [7.74, 1.018, 5.958], [6.879, 6.454, 7.101], [4.402, 2.863, 6.117], [0.426, 1.409, 6.946], [10.554, 1.423, 11.159], [3.821, 6.833, 6.39], [3.861, 0.31, 5.347], [5.234, 3.028, 13.456], [9.231, 1.981, 16.19], [8.003, 7.577, 6.773], [0.567, 2.962, 7.337], [3.082, 6.84, 7.868], [1.006, 2.444, 10.385], [7.867, 2.301, 6.944], [8.279, 9.181, 8.97], [9.19, 0.723, 5.204], [6.716, 6.516, 8.721], [3.444, 5.372, 5.763], [4.472, 10.071, 8.396], [1.948, 3.514, 6.762], [9.197, 1.46, 13.421], [4.378, 10.432, 9.928], [2.856, 9.693, 5.993], [9.966, 4.144, 14.949], [8.489, 2.956, 11.378], [3.378, 5.79, 9.046], [6.355, 7.903, 10.86], [8.454, 1.443, 14.853], [8.104, 3.951, 8.964], [0.556, 2.949, 8.955], [3.469, 4.04, 6.713], [7.824, 10.503, 15.085], [7.447, 10.14, 6.74], [5.351, 5.223, 12.377], [4.936, 3.317, 11.85], [2.475, 10.065, 11.477], [2.23, 4.748, 11.418], [9.97, 5.997, 12.732], [3.98, 4.497, 8.218], [5.157, 0.792, 7.571], [2.099, 5.565, 10.006], [8.343, 0.211, 11.172], [3.442, 0.799, 10.882], [7.414, 4.981, 6.676], [8.926, 9.356, 10.496], [8.753, 8.021, 11.398], [5.476, 10.241, 21.65], [9.487, 8.938, 23.225], [7.422, 2.871, 22.837], [5.687, 3.822, 23.363], [0.678, 11.306, 21.949], [5.921, 1.61, 22.254], [4.777, 6.187, 22.129], [5.878, 4.452, 18.565], [2.581, 6.528, 16.676], [9.216, 3.841, 23.335], [2.16, 10.6, 26.971], [5.411, 9.095, 23.311], [2.158, 3.916, 25.446], [3.432, 5.545, 20.893], [5.657, 9.165, 25.452], [9.202, 10.221, 21.744], [3.908, 7.762, 24.966], [8.864, 1.38, 22.803], [9.159, 10.596, 26.976], [7.408, 10.284, 25.159], [2.157, 2.54, 26.918], [3.854, 8.851, 21.243], [3.935, 9.155, 17.663], [3.91, 1.251, 26.543], [2.225, 10.122, 21.398], [5.078, 2.766, 17.829], [2.158, 7.79, 26.921], [0.408, 10.283, 25.156], [0.411, 7.763, 24.965], [4.762, 6.696, 14.366], [0.408, 5.034, 25.153], [5.658, 3.917, 25.446], [7.409, 1.249, 26.544], [2.156, 5.348, 26.972], [7.407, 7.764, 24.965], [2.182, 6.51, 22.236], [3.907, 2.512, 24.962], [7.409, 6.5, 26.545], [0.411, 2.512, 24.96], [9.158, 3.916, 25.446], [3.815, 3.661, 21.01], [5.66, 5.345, 26.975], [0.648, 8.808, 21.081], [3.908, 6.5, 26.547], [7.41, 2.512, 24.961], [4.11, 7.828, 16.128], [0.409, 6.499, 26.544], [9.159, 7.787, 26.919], [0.26, 2.586, 22.828], [3.909, 5.034, 25.158], [2.093, 8.94, 23.257], [9.158, 9.166, 25.45], [0.8, 9.862, 13.222], [3.912, 10.286, 25.154], [9.158, 2.536, 26.914], [2.107, 3.395, 23.224], [2.16, 9.166, 25.449], [4.07, 2.705, 22.747], [0.409, 1.251, 26.542], [0.813, 8.591, 18.445], [3.946, 7.737, 22.913], [3.886, 1.153, 17.687], [5.658, 10.594, 26.98], [6.799, 1.941, 17.7], [9.159, 5.346, 26.973], [3.552, 11.364, 22.157], [8.507, 1.005, 18.062], [5.08, 10.557, 19.548], [0.514, 7.609, 22.81], [5.66, 2.534, 26.913], [7.409, 5.034, 25.156], [5.656, 7.785, 26.921], [8.407, 5.034, 16.848], [10.134, 7.726, 19.85], [1.385, 7.846, 11.92], [7.01, 6.901, 13.175], [0.24, 0.856, 18.328], [0.541, 7.712, 14.56], [2.966, 8.712, 14.65], [6.991, 9.885, 17.737], [7.333, 9.868, 21.416], [0.118, 9.506, 10.66], [7.288, 2.595, 14.688], [8.071, 7.577, 16.465], [8.822, 1.256, 20.068], [4.666, 6.44, 19.456], [9.079, 2.847, 20.115], [0.429, 9.931, 17.517], [9.287, 9.8, 17.07], [5.146, 3.269, 15.874], [2.16, 5.552, 12.826], [0.651, 4.368, 17.223], [1.953, 5.827, 19.315], [6.028, 3.424, 14.688], [7.108, 6.557, 18.709], [3.317, 4.08, 17.788], [7.872, 3.428, 20.838], [9.109, 3.076, 18.589], [2.583, 10.411, 19.382], [-0.125, 3.183, 20.821], [5.683, 5.961, 18.46], [7.343, 9.197, 16.295], [9.698, 6.626, 18.461], [1.12, 10.114, 15.842], [9.687, 3.877, 16.491], [9.943, 6.721, 21.224], [5.848, 8.828, 15.634], [0.819, 6.634, 13.206], [6.525, 4.901, 14.547], [5.301, 6.407, 17.047], [1.163, 9.352, 11.809], [5.799, 5.984, 13.589], [2.138, 5.255, 17.754], [3.898, 10.398, 18.598]]}, "run_times": ["melt and quench of 2 cells with the learned potential PET-MAD, 64 runs (186 atoms): 2,482 to 6,458 s each on 4 vCPUs (AMD EPYC, Intel Xeon).", "r²SCAN relaxation, 127 runs (186 atoms): 178 to 1,046 s each on 16 vCPUs (AMD EPYC, Intel Xeon).", "HSE06 single point, 4 runs (186 atoms): 775 to 1,343 s each on 16 vCPUs (AMD EPYC, Intel Xeon)."]}